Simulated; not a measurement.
{"formula": "Sn4Se3S", "space_group": "Pm", "property": "second-order optical susceptibility", "method": {"name": "r²SCAN perturbation theory to third order, for the electrons at low frequency with the ions held, on the structure from r²SCAN+rVV10", "program": "The DFT code, with our own scripts for the figures over directions", "known_error": "In our tests on CdTe, ZnGeP₂, GaAs and ZnO, whose gaps in r²SCAN are under 1.5 eV, the largest entries were 1.2, 1.2, 1.35 and 3.2 times those measured with infrared light (ZnO's by Zu et al., arXiv:2304.14532), and a smaller entry was far rougher."}, "notes": ["The response has local fields but no excitons, and keeps r²SCAN's own gap, which is about 1.0 eV on its k-mesh, though a mesh can miss the band edges.", "d is half of χ⁽²⁾, in Voigt's notation with x, y and z along a, b and c. Symmetry, and Kleinman's at low frequency, gives the entries that aren't listed, and all change sign in the inverted crystal.", "A powder's d is Kurtz and Perry's root mean square over orientations, which ignores phase matching. The largest d is a size, without its sign.", "Where a cation has a lone pair, as Pb, Bi and Sn can, r²SCAN can greatly overstate the polar distortion, as it did in PbTiO₃ and Sn₂P₂S₆.", "The values leave out spin–orbit coupling."], "caution": "The crystal's structure or ground state is in some doubt; see the notes after the results.", "structure": {"cell": {"a": 4.559, "b": 4.079, "c": 11.425, "beta": 90.15}, "sites": [["Sn", "1a", 0, 0, 0], ["Sn", "1a", 0.2405, 0, 0.502], ["Sn", "1b", 0.4662, 0.5, 0.2595], ["Sn", "1b", 0.7451, 0.5, 0.7711], ["Se", "1a", 0.3438, 0, 0.7416], ["Se", "1a", 0.8715, 0, 0.2362], ["Se", "1b", 0.8398, 0.5, 0.5332], ["S", "1b", 0.3674, 0.5, 0.0335]], "relaxed_in": "r²SCAN+rVV10", "starting_structure": "a calculated one from the Open Quantum Materials Database"}, "values": {"powder_d_pm_per_V": 8.89, "largest_d_with_pump_and_harmonic_polarised_alike_pm_per_V": 14.1, "light_polarised_for_that_d": "at θ = 80° from z and φ = 126° from x", "d_pm_per_V": {"d12": -11.2, "d33": -8.05, "d32": 3.15, "d13": -2.9, "d11": -2.72, "d31": 0.25}, "refractive_indices_for_light_polarised": {"at θ = 84° from z and φ = 0° from x": 3.684, "at θ = 6° from z and φ = 180° from x": 3.772, "along b": 3.942}, "miller_ratio_pm_per_V": 0.004}, "ground_state": {"method": "r²SCAN+rVV10", "program": "dft", "energy_above_hull_meV_per_atom": 3, "magnetic_order": "none"}, "notes_on_the_results": {"notes": ["Miller's ratio is the powder's d over the cube of the mean linear susceptibility. The run bounds its own numerical error at 0.05 pm/V in an entry of d.", "The remaining notes are on the crystal's structure and ground state.", "At its size, the gap in r²SCAN+rVV10 is typically 20 to 40% too narrow, by our tests, and can be under half the real one."]}, "run_times": {"this_property": ["r²SCAN DFPT Raman tensors and χ⁽²⁾ with their ground state (8 atoms, 60 k-points, 1,344-point k-mesh for the density and further k-points of its own for the field's response): 40 min on 16 vCPUs (AMD EPYC)."]}}